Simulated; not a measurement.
{"formula": "PbZrO3", "space_group": "Pm-3m", "property": "Seebeck coefficient against doping and temperature", "of": {"carriers": "holes"}, "method": {"name": "Boltzmann equation at a constant relaxation time, on r²SCAN's bands with spin–orbit coupling", "program": "The DFT code and BoltzTraP2 26.3.1"}, "notes": ["BoltzTraP2 interpolated the bands from 131 k-points that symmetry leaves distinct, and misses further points near the edges by about 1 meV.", "Each mass is that of one parabolic band with as many holes and the same conductivity or Seebeck coefficient.", "While one sign of carrier conducts, the coefficient depends on how the relaxation time changes with energy, and not on its length. The second set of values has scattering in proportion to the density of states, which in doped crystals missed measurements by more, nearly always falling short, and sometimes had the wrong sign.", "Doping only moves the Fermi level in the static crystal's bands, which is crude at 10²¹ per cm³. Phonon drag and polarons are left out, and whether the crystal can be so doped or so heated isn't calculated.", "The remaining notes are on the crystal's structure and ground state.", "The gap in r²SCAN is typically 20 to 30% too narrow, by our tests.", "With spin–orbit coupling a gap in r²SCAN is usually too narrow, so it needn't be nearer the real one than the gap without."], "caution": "Some of these results are doubtful; see the notes after them.", "structure": {"cell": {"a": 4.16}, "sites": [["Pb", "1a", 0, 0, 0], ["Zr", "1b", 0.5, 0.5, 0.5], ["O", "3c", 0, 0.5, 0.5]], "relaxed_in": "r²SCAN", "starting_structure": "a calculated one from the Materials Project"}, "values": {"net_doping_per_cm3": [1e+18, 1e+19, 1e+20, 1e+21], "seebeck_coefficient_microvolt_per_K": {"300 K": [758, 559, 362, 168], "600 K": [824, 625, 427, 230], "900 K": [860, 662, 463, 265]}, "seebeck_coefficient_with_scattering_by_density_of_states_microvolt_per_K": {"300 K": [732, 534, 338, 156], "600 K": [808, 610, 412, 217], "900 K": [842, 644, 446, 248]}, "conductivity_over_relaxation_time_1e18_per_ohm_m_s": {"300 K": [0.017, 0.17, 1.7, 17], "600 K": [0.016, 0.16, 1.6, 16], "900 K": [0.016, 0.16, 1.6, 16]}, "fermi_level_below_the_valence_band_top_eV": {"300 K": [-0.17, -0.11, -0.05, 0.03], "600 K": [-0.38, -0.26, -0.14, -0.01], "900 K": [-0.61, -0.43, -0.25, -0.06]}, "conductivity_mass_in_electron_masses": {"300 K": [1.7, 1.7, 1.7, 1.7], "600 K": [1.7, 1.7, 1.7, 1.7], "900 K": [1.8, 1.8, 1.8, 1.8]}, "seebeck_mass_in_electron_masses": {"300 K": [7.7, 7.7, 7.7, 7.2], "600 K": [6.4, 6.4, 6.4, 6.2], "900 K": [5.7, 5.7, 5.7, 5.5]}, "highest_power_factor_over_relaxation_time_1e10_W_per_m_K2_s": {"300 K": 47, "600 K": 85, "900 K": 110}, "doping_at_that_power_factor_per_cm3": {"300 K": 1e+21, "600 K": 1e+21, "900 K": 1e+21}, "seebeck_coefficient_at_that_power_factor_microvolt_per_K": {"300 K": 168, "600 K": 230, "900 K": 265}, "gap_of_these_bands_eV": 2.48}, "ground_state": {"method": "r²SCAN", "program": "dft", "energy_above_hull_meV_per_atom": 92, "magnetic_order": "none"}, "notes_on_the_results": {"notes": ["The bands have a gap of 2.48 eV, against a gap of 2.85 eV without spin–orbit coupling.", "Within 0.3 eV of their top, the valence bands have maxima at M (3 valleys), at X (3 valleys, 0.01 eV lower), at R (one valley, 0.02 eV lower) and at R (one valley, 0.04 eV lower). Valleys with a barrier of under 15 meV between them count as one.", "The highest power factor is sought among the dopings of 10¹⁷ to 10²¹ per cm³ that give the coefficient the carriers' own sign, and leave the Fermi level within 0.5 eV of the gap. At 300, 600 and 900 K it is still rising at one of those limits.", "The remaining notes are on the crystal's structure and ground state.", "Another structure of this formula, a measured one (COD 2003071) in space group Pbam, lies 58 meV per atom below the crystal."], "on_the_method": {"known_error": "In our only tests with gaps over 1 eV in r²SCAN, on three oxides and TiCoSb, whose gaps reach 2.2 eV, it fell short of all 14 measured coefficients, typically by a third."}}, "run_times": {"this_property": ["r²SCAN+SOC single point with band energies, 2 runs (5 atoms, 128 k-points): 8 s (bands at 28 k-points) and 9 s (bands at 30 k-points) on 4 vCPUs (AMD EPYC).", "r²SCAN+SOC single point with band energies (5 atoms, 128 k-points, bands at 113 k-points): 6 s on 16 vCPUs (AMD EPYC).", "BoltzTraP2, band interpolation and Boltzmann transport (5 atoms, 7 bands, 131 irreducible k-points): 6 s on 4 vCPUs (AMD EPYC).", "BoltzTraP2, band interpolation and search for valleys (5 atoms, 7 bands, 131 irreducible k-points): 3 s on 4 vCPUs (AMD EPYC).", "Together these used 3.3 vCPU-minutes."]}}